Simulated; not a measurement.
{"formula": "BaAu3Si", "space_group": "R3m", "property": "relaxed structure and formation energy", "method": {"name": "r²SCAN", "program": "dft", "known_error": "On alloys and other crystals with few anions or none in our tests, it missed measured formation enthalpies by 0.05 eV per atom and volumes by 1.5% on average. Its competing phases and elements may have used any of our builds. Put on one zero, their energies agreed within 0.13 meV per atom in nine of ten, but about one magnetic run in fifty ended in another state."}, "notes": ["A learned potential took the relaxation's first steps, and DFT finished it. No distortion of lower symmetry was looked for, except any that an order of spins or orbitals brings, so the crystal may be unstable against one.", "The values with spin–orbit coupling rest on a further run, with no atom moved. All the others leave it out.", "The hull is built from a list of measured and predicted phases of these elements, in the same method. Most of those were relaxed by a learned potential and then loosely by DFT, which in a few left the potential's cell as it was.", "In our tests the cohesive energies of 22 transition metals missed by 0.4 eV per atom on average, and a compound carries its elements' errors in proportion.", "The states at the Fermi level are averaged over about 0.1 eV.", "The formation energy is relative to bcc Ba, fcc Au and diamond Si."], "values": {"formation_energy_eV_per_atom": -0.609, "energy_above_hull_meV_per_atom": 0, "cohesive_energy_eV_per_atom": 4.0, "band_gap_eV": 0.0, "states_at_fermi_level_per_eV_per_atom": 0.29, "unenhanced_sommerfeld_coefficient_mJ_per_K2_per_mol_of_atoms": 0.67, "density_g_per_cm3": 10.77, "volume_Å3_per_atom": 23.32, "magnetic_order": "none", "formation_energy_with_spin_orbit_eV_per_atom": -0.61, "band_gap_with_spin_orbit_eV": 0.0, "states_at_fermi_level_with_spin_orbit_per_eV_per_atom": 0.29, "dimensions_of_bonding": 3, "is_polar": true, "nearest_neighbours_Å": {"Au–Si": 2.43, "Ba–Au": 3.42}, "neighbours": {"Ba": "12 Au (6 at 3.42, 3 at 3.52 and 3 at 3.55 Å) and 1 Si at 3.55 Å [3 more Si at 3.98 Å]", "Au": "2 Si at 2.43 and 2.64 Å, 2 Au at 2.87 Å and 4 Ba (2 at 3.42, 1 at 3.52 and 1 at 3.55 Å)", "Si": "6 Au (3 at 2.43 and 3 at 2.64 Å) and 1 Ba at 3.55 Å [3 more Ba at 3.98 Å]"}, "lowest_mixture_of_other_formulas": [{"formula": "BaAu5Si2", "space_group": "Pnma", "share_of_atoms": 0.4, "formation_energy_eV_per_atom": -0.442, "structure_is_by_analogy": true}, {"formula": "BaAu2", "space_group": "P6/mmm", "share_of_atoms": 0.3, "formation_energy_eV_per_atom": -0.816, "structure_is_from": "the Materials Project"}, {"formula": "BaAu3Si2", "space_group": "C2/m", "share_of_atoms": 0.3, "formation_energy_eV_per_atom": -0.493, "structure_is_from": "Alexandria"}], "energy_above_that_mixture_meV_per_atom": -40}, "structure": {"cell": {"a": 6.799, "c": 8.737}, "sites": [["Ba", "3a", 0, 0, 0], ["Au", "9b", 0.1405, 0.8595, 0.3588], ["Si", "3a", 0, 0, 0.5941]], "relaxed_in": "r²SCAN", "before_relaxation": {"source": "a calculated one from the Alexandria database", "space_group": "R3m", "cell": {"a": 6.878, "c": 8.763}, "sites": [["Ba", "3a", 0, 0, 0], ["Au", "9b", 0.1414, 0.8586, 0.3588], ["Si", "3a", 0, 0, 0.5923]]}}, "notes_on_the_results": {"notes": ["Another structure of this formula, one from OQMD in space group P4/nmm, lies 2 meV per atom below the crystal, which counts as a tie, and its volume is about 2% smaller.", "No lower state came from starting with parallel spins."]}, "run_times": {"relaxation_and_ground_state": ["The learned potential PET-MAD, first guess at the structure, which DFT may not use (5 atoms): 14 s on 4 vCPUs (AMD EPYC).", "r²SCAN single point, 5 runs (5 atoms): from 9 s (108 k-points, spin-polarised) to 19 s (864 k-points) on 4 vCPUs (AMD EPYC), summing to 69 s.", "r²SCAN relaxation (5 atoms, 500 k-points, 6 steps): 20 s on 4 vCPUs (AMD EPYC).", "r²SCAN single point with band energies (5 atoms, 500 k-points, bands at 213 k-points): 29 s on 4 vCPUs (AMD EPYC).", "r²SCAN single point with density of states (5 atoms, 175 k-points, 1,400-point k-mesh for the density of states): 20 s on 4 vCPUs (AMD EPYC).", "r²SCAN+SOC single point with density of states (5 atoms, 175 k-points, 1,400-point k-mesh for the density of states): 22 s on 16 vCPUs (AMD EPYC).", "Together these used 16 vCPU-minutes."]}}